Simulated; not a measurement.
{"formula": "MgIn2S4", "space_group": "Imma", "property": "the elastic constants, and the bulk, shear and Young's moduli", "method": {"name": "small strains, starting from the crystal as relaxed in r²SCAN+D3", "program": "our DFT code", "run_in": "r²SCAN+D3", "as_run": ["Our DFT code strained the relaxed crystal, in r²SCAN+D3."], "by_quantity": ["elastic constant C₁₁, elastic constant C₁₂, elastic constant C₁₃, elastic constant C₃₃, elastic constant C₄₄, elastic constant C₆₆: r²SCAN+D3; in the model cell's axes, which needn't be the real crystal's"], "in_general": "The cell is strained slightly along each independent direction, its atoms are relaxed, and the elastic constants are read from the stresses, in the ground state's own method and magnetic order. The moduli are Hill's means for a dense polycrystal at 0 K. They say how a perfect crystal gives at first, and nothing of when it yields or breaks. Our DFT code, VASP or ABINIT gives the forces and stresses, and our own scripts fit the constants to them. Outside our DFT code they also relax the atoms, and they correct VASP's stress for its cutoff.", "caveats": ["The real crystal is a cubic spinel that is mostly inverse, with Mg and In mixed on the octahedral sites. This is an ordered model of the wholly inverse one, in Imma, whose a and b axes lie at 45° to the cube's."]}, "notes": ["Our DFT code strained the relaxed crystal, in r²SCAN+D3."], "values": {"bulk_modulus_in_GPa": 77, "shear_modulus_in_GPa": 29, "Young's_modulus_in_GPa": 78}, "structure": {"cell": {"a": 7.628, "b": 7.539, "c": 10.681}, "sites": [["Mg", "4a", 0, 0, 0], ["In", "4c", 0.25, 0.25, 0.25], ["In", "4e", 0, 0.25, 0.6151], ["S", "8h", 0, 0.0117, 0.2416], ["S", "8i", 0.2281, 0.25, 0.0081]], "relaxed_in": "r²SCAN+D3", "starting_structure": "a guess, made by putting its elements into the structure of NiFe2O4 from the Materials Project"}, "notes_on_the_results": {"notes": ["Elastic constants in GPa (atoms relaxed under strains of about 1%, x along a and y in the plane of a and b): C₁₁ = 132, C₁₂ = 38.9, C₁₃ = 67.0, C₂₂ = 120, C₂₃ = 65.5, C₃₃ = 98.5, C₄₄ = 42.6, C₅₅ = 44.8, C₆₆ = 15.8.", "A polycrystal, by Hill's mean: bulk modulus 77.0 GPa, shear modulus 29.2 GPa, Young's modulus 77.7 GPa, Poisson's ratio 0.33."]}, "run_times": {"this_calculation": ["Our DFT code, r²SCAN+D3 relaxation in a fixed cell for the elastic constants, 7 runs (14 atoms, 72 k-points): from 8 s to 25 s (both of those: 4 steps) on 16 vCPUs, summing to 96 s."]}}